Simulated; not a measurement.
{"formula": "Tl4CdV5O15Cl", "space_group": "P4", "property": "infrared spectrum", "method": {"name": "r²SCAN, from the harmonic vibrations at Γ and the Born charges", "program": "dft", "known_error": "In our tests of r²SCAN on 200 measured infrared and Raman lines of 41 crystals, half of the frequencies were within 1.6% and nine in ten within 7%, soft ones worst, but no intensity was compared with a measurement."}, "notes": ["By symmetry, the optical modes are 16B, seen in Raman spectra alone; and 19A + 20E, seen in both Raman and infrared spectra.", "Only a few kinds of bond are examined in naming a mode's motion, so it may also stretch others.", "The lines are at their harmonic, transverse frequencies. Stability away from Γ wasn't calculated. Intensities are areas, averaged over directions and for a mole of the formula as it's written. A relative one has the largest as 100, and is null where symmetry forbids the line. Brackets give the direction of the field that is absorbed. Only the main shares of the kinetic energy are given.", "The values leave out spin–orbit coupling.", "The remaining notes are on the crystal's structure and ground state.", "In our tests on thirteen oxides of pentavalent V, the gap in r²SCAN was from 13% narrower than the measured one to 30% wider, and more often wider."], "values": {"infrared_active_lines": 39, "strongest_line_cm-1": 693, "its_intensity_km_per_mol": 8922, "total_intensity_km_per_mol": 26646, "highest_polar_longitudinal_frequency_cm-1": 1055, "lines": [{"frequency_cm-1": 23, "symmetry": "B", "relative_intensity": null, "raman_active": true, "kinetic_energy": "Tl 99%"}, {"frequency_cm-1": 26, "symmetry": "E (⊥ c)", "relative_intensity": 1, "raman_active": true, "kinetic_energy": "Tl 75%"}, {"frequency_cm-1": 30, "symmetry": "A (∥ c)", "relative_intensity": 0, "raman_active": true, "kinetic_energy": "Tl 90%"}, {"frequency_cm-1": 40, "symmetry": "E (⊥ c)", "relative_intensity": 0, "raman_active": true, "kinetic_energy": "Tl 89%"}, {"frequency_cm-1": 45, "symmetry": "B", "relative_intensity": null, "raman_active": true, "kinetic_energy": "Tl 99%"}, {"frequency_cm-1": 45, "symmetry": "E (⊥ c)", "relative_intensity": 1, "raman_active": true, "kinetic_energy": "Tl 63%, V 15%, O 15%"}, {"frequency_cm-1": 46, "symmetry": "A (∥ c)", "relative_intensity": 0, "raman_active": true, "kinetic_energy": "Tl 96%"}, {"frequency_cm-1": 48, "symmetry": "A (∥ c)", "relative_intensity": 0, "raman_active": true, "kinetic_energy": "O 52%, V 26%"}, {"frequency_cm-1": 53, "symmetry": "B", "relative_intensity": null, "raman_active": true, "kinetic_energy": "Tl 96%"}, {"frequency_cm-1": 58, "symmetry": "A (∥ c)", "relative_intensity": 0, "raman_active": true, "kinetic_energy": "Cd 52%, Tl 25%"}, {"frequency_cm-1": 67, "symmetry": "E (⊥ c)", "relative_intensity": 0, "raman_active": true, "kinetic_energy": "O 61%, V 23%"}, {"frequency_cm-1": 75, "symmetry": "A (∥ c)", "relative_intensity": 2, "raman_active": true, "kinetic_energy": "O 56%, V 20%, Cd 15%"}, {"frequency_cm-1": 84, "symmetry": "B", "relative_intensity": null, "raman_active": true, "kinetic_energy": "O 51%, V 46%"}, {"frequency_cm-1": 85, "symmetry": "E (⊥ c)", "relative_intensity": 1, "raman_active": true, "kinetic_energy": "O 66%"}, {"frequency_cm-1": 92, "symmetry": "A (∥ c)", "relative_intensity": 0, "raman_active": true, "kinetic_energy": "O 72%, V 16%"}, {"frequency_cm-1": 93, "symmetry": "E (⊥ c)", "relative_intensity": 4, "raman_active": true, "kinetic_energy": "Cl 52%, O 24%, V 20%"}, {"frequency_cm-1": 94, "symmetry": "B", "relative_intensity": null, "raman_active": true, "kinetic_energy": "O 77%, V 22%"}, {"frequency_cm-1": 118, "symmetry": "E (⊥ c)", "relative_intensity": 0, "raman_active": true, "kinetic_energy": "O 53%, Cd 24%"}, {"frequency_cm-1": 129, "symmetry": "E (⊥ c)", "relative_intensity": 0, "raman_active": true, "kinetic_energy": "O 43%, Cl 22%, Cd 20%"}, {"frequency_cm-1": 135, "symmetry": "A (∥ c)", "relative_intensity": 1, "raman_active": true, "kinetic_energy": "O 88%"}, {"frequency_cm-1": 145, "symmetry": "B", "relative_intensity": null, "raman_active": true, "kinetic_energy": "O 87%"}, {"frequency_cm-1": 183, "symmetry": "E (⊥ c)", "relative_intensity": 4, "raman_active": true, "kinetic_energy": "O 57%, V 28%"}, {"frequency_cm-1": 193, "symmetry": "A (∥ c)", "relative_intensity": 0, "raman_active": true, "kinetic_energy": "O 67%, V 16%"}, {"frequency_cm-1": 199, "symmetry": "A (∥ c)", "relative_intensity": 0, "raman_active": true, "kinetic_energy": "O 46%, V 37%"}, {"frequency_cm-1": 213, "symmetry": "A (∥ c)", "relative_intensity": 0, "raman_active": true, "kinetic_energy": "Cl 57%, O 30%"}, {"frequency_cm-1": 223, "symmetry": "E (⊥ c)", "relative_intensity": 3, "raman_active": true, "kinetic_energy": "O 87%"}, {"frequency_cm-1": 234, "symmetry": "B", "relative_intensity": null, "raman_active": true, "kinetic_energy": "O 88%"}, {"frequency_cm-1": 246, "symmetry": "B", "relative_intensity": null, "raman_active": true, "kinetic_energy": "O 66%, V 34%"}, {"frequency_cm-1": 252, "symmetry": "E (⊥ c)", "relative_intensity": 4, "raman_active": true, "kinetic_energy": "O 82%"}, {"frequency_cm-1": 311, "symmetry": "B", "relative_intensity": null, "raman_active": true, "kinetic_energy": "O 94%"}, {"frequency_cm-1": 313, "symmetry": "E (⊥ c)", "relative_intensity": 16, "raman_active": true, "kinetic_energy": "O 72%, V 28%"}, {"frequency_cm-1": 316, "symmetry": "A (∥ c)", "relative_intensity": 0, "raman_active": true, "kinetic_energy": "O 64%, V 36%"}, {"frequency_cm-1": 339, "symmetry": "B", "relative_intensity": null, "raman_active": true, "kinetic_energy": "O 94%"}, {"frequency_cm-1": 339, "symmetry": "E (⊥ c)", "relative_intensity": 4, "raman_active": true, "kinetic_energy": "O 85%"}, {"frequency_cm-1": 347, "symmetry": "A (∥ c)", "relative_intensity": 0, "raman_active": true, "kinetic_energy": "O 80%, V 20%"}, {"frequency_cm-1": 348, "symmetry": "E (⊥ c)", "relative_intensity": 0, "raman_active": true, "kinetic_energy": "O 85%"}, {"frequency_cm-1": 358, "symmetry": "A (∥ c)", "relative_intensity": 0, "raman_active": true, "kinetic_energy": "O 89%"}, {"frequency_cm-1": 364, "symmetry": "E (⊥ c)", "relative_intensity": 13, "raman_active": true, "kinetic_energy": "O 75%, V 23%"}, {"frequency_cm-1": 392, "symmetry": "B", "relative_intensity": null, "raman_active": true, "kinetic_energy": "O 88%"}, {"frequency_cm-1": 399, "symmetry": "B", "relative_intensity": null, "raman_active": true, "kinetic_energy": "O 90%"}, {"frequency_cm-1": 444, "symmetry": "E (⊥ c)", "relative_intensity": 30, "raman_active": true, "kinetic_energy": "O 52%, V 48%", "motion": "stretches V–O"}, {"frequency_cm-1": 467, "symmetry": "A (∥ c)", "relative_intensity": 3, "raman_active": true, "kinetic_energy": "O 71%, V 29%"}, {"frequency_cm-1": 510, "symmetry": "A (∥ c)", "relative_intensity": 0, "raman_active": true, "kinetic_energy": "V 62%, O 38%"}, {"frequency_cm-1": 518, "symmetry": "B", "relative_intensity": null, "raman_active": true, "kinetic_energy": "V 57%, O 43%"}, {"frequency_cm-1": 693, "symmetry": "E (⊥ c)", "relative_intensity": 100, "raman_active": true, "kinetic_energy": "O 71%, V 29%", "motion": "stretches V–O"}, {"frequency_cm-1": 702, "symmetry": "B", "relative_intensity": null, "raman_active": true, "kinetic_energy": "O 66%, V 34%", "motion": "stretches V–O"}, {"frequency_cm-1": 822, "symmetry": "E (⊥ c)", "relative_intensity": 58, "raman_active": true, "kinetic_energy": "O 72%, V 28%", "motion": "stretches V–O"}, {"frequency_cm-1": 867, "symmetry": "B", "relative_intensity": null, "raman_active": true, "kinetic_energy": "O 70%, V 30%", "motion": "stretches V–O"}, {"frequency_cm-1": 882, "symmetry": "E (⊥ c)", "relative_intensity": 5, "raman_active": true, "kinetic_energy": "O 74%, V 26%", "motion": "stretches V–O"}, {"frequency_cm-1": 910, "symmetry": "A (∥ c)", "relative_intensity": 25, "raman_active": true, "kinetic_energy": "O 73%, V 27%", "motion": "stretches V–O"}, {"frequency_cm-1": 934, "symmetry": "A (∥ c)", "relative_intensity": 0, "raman_active": true, "kinetic_energy": "O 78%, V 22%", "motion": "stretches V–O"}, {"frequency_cm-1": 940, "symmetry": "E (⊥ c)", "relative_intensity": 0, "raman_active": true, "kinetic_energy": "O 88%", "motion": "stretches V–O"}, {"frequency_cm-1": 945, "symmetry": "B", "relative_intensity": null, "raman_active": true, "kinetic_energy": "O 81%, V 19%", "motion": "stretches V–O"}, {"frequency_cm-1": 949, "symmetry": "A (∥ c)", "relative_intensity": 14, "raman_active": true, "kinetic_energy": "O 84%, V 16%", "motion": "stretches V–O"}, {"frequency_cm-1": 1044, "symmetry": "A (∥ c)", "relative_intensity": 5, "raman_active": true, "kinetic_energy": "O 76%, V 24%", "motion": "stretches V–O"}]}, "structure": {"cell": {"a": 9.127, "c": 5.489}, "sites": [["Tl", "4d", 0.163, 0.3167, 0], ["Cd", "1a", 0, 0, 0.5828], ["V", "1b", 0.5, 0.5, 0.541], ["V", "4d", 0.1431, 0.6199, 0.5216], ["O", "1b", 0.5, 0.5, 0.2533], ["O", "2c", 0, 0.5, 0.6265], ["O", "4d", 0.1168, 0.7874, 0.6409], ["O", "4d", 0.1425, 0.6278, 0.224], ["O", "4d", 0.3092, 0.5516, 0.6317], ["Cl", "1a", 0, 0, 0.1105]], "relaxed_in": "r²SCAN", "starting_structure": "a measured one from the Crystallography Open Database"}, "ground_state": {"method": "r²SCAN", "program": "dft", "energy_above_hull_meV_per_atom": 0, "magnetic_order": "none"}, "notes_on_the_results": {"notes": ["The Born charges, as means over directions and each element's atoms, are 1.81 for Tl, 2.92 for Cd, 4.49 for V, −2.07 for O and −1.48 for Cl. A line's dipole needn't follow from the mean Born charges, since their principal values run from 1.48 to 2.15 for Tl, from 2.42 to 7.84 for V and from −5.82 to −0.64 for O."]}, "run_times": {"this_property": ["r²SCAN DFPT Γ-point phonons, permittivity and Born charges with their ground state (26 atoms, 45 k-points, further k-points of its own for the field's response): 2.6 min on 16 vCPUs (Intel Xeon)."]}}